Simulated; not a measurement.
{"material": "amorphous Si₅₂Y₂₉K₁₃Ca₆ oxide", "nominal_atomic_percent": {"Ca": 2.31, "K": 5.0, "O": 61.54, "Si": 20.0, "Y": 11.15}, "how_its_cells_were_made": "The learned potential PET-MAD-S 1.6 cooled 6 melts of about 99 atoms (starting temperature 3700 to 4100 K) at 81 to 90 K/ps, with its pressure corrected to DFT's, to 45% of their starting temperature, and then to 300 K in a few ps. VASP, in r²SCAN+rVV10 without spin, then relaxed each glass's atoms and volume at 0 K. Springs kept the hot anions from pairing. So fast a quench leaves more disorder than a real glass has, and the composition may really crystallise or unmix.", "cell": "Number 3 of 6. One cell's values scatter about the glass's.", "atoms_in_the_cell": {"Ca": 2, "K": 5, "O": 61, "Si": 20, "Y": 11}, "structure": {"method": "A learned potential's quench, last relaxed in r²SCAN+rVV10 by our DFT code.", "cubic_cell_side_angstrom": 11.249, "positions_angstrom": {"Ca": [[10.36, 10.38, 3.95], [5.7, 7.81, 2.12]], "K": [[7.82, 8.73, 9.94], [2.41, 0.44, 3.98], [0.74, 0.98, 1.01], [7.74, 3.11, 1.61], [2.39, 8.41, 2.58]], "O": [[0.39, 0.23, 9.32], [10.84, 5.12, 9.44], [10.79, 5.02, 0.87], [0.92, 3.1, 10.69], [0.36, 6.6, 2.82], [3.24, 1.08, 1.52], [6.59, 4.16, 10.2], [11.11, 1.28, 3.31], [9.31, 0.95, 5.1], [7.79, 2.17, 8.95], [10.38, 7.71, 0.79], [7.06, 0.18, 2.79], [3.31, 3.62, 0.35], [10.64, 9.03, 8.72], [9.59, 3.22, 10.71], [5.6, 0.04, 9.67], [8.43, 3.89, 6.56], [7.84, 6.25, 9.52], [1.56, 2.67, 7.74], [2.88, 7.46, 9.53], [9.62, 5.84, 5.13], [5.96, 5.99, 6.62], [7.24, 4.78, 4.45], [0.14, 2.54, 5.59], [6.77, 9.87, 4.93], [4.44, 11.06, 7.21], [6.72, 9.74, 0.83], [4.76, 3.87, 7.75], [3.43, 1.78, 6.12], [9.4, 3.38, 4.08], [3.32, 5.91, 7.14], [4.02, 3.33, 2.73], [6.1, 1.69, 6.89], [0.33, 9.86, 2.04], [0.86, 8.73, 4.57], [5.39, 2.01, 0.6], [3.82, 8.9, 0.31], [3.25, 1.97, 9.62], [6.05, 7.14, 4.34], [4.65, 4.82, 4.68], [1.36, 9.33, 10.54], [3.41, 10.08, 9.24], [2.23, 4.78, 4.23], [9.03, 9.74, 2.04], [10.19, 2.64, 7.98], [8.98, 11.01, 8.08], [2.61, 4.73, 9.52], [8.35, 0.65, 0.53], [5.17, 6.1, 9.18], [5.14, 0.61, 4.62], [4.91, 9.92, 2.86], [10.21, 10.13, 11.0], [0.86, 7.61, 6.83], [0.63, 4.75, 6.79], [8.49, 8.49, 7.27], [5.71, 8.98, 8.18], [1.56, 6.61, 0.45], [3.88, 6.0, 2.32], [1.78, 10.25, 6.65], [10.54, 9.77, 6.23], [5.9, 6.43, 0.3]], "Si": [[0.09, 9.98, 9.82], [0.18, 6.49, 1.26], [10.4, 9.28, 1.19], [5.99, 5.67, 4.97], [4.94, 10.29, 8.58], [8.74, 4.52, 5.09], [4.02, 2.48, 1.33], [10.9, 4.16, 10.76], [9.59, 9.6, 7.54], [10.31, 2.05, 4.44], [6.46, 5.77, 10.19], [5.98, 10.7, 3.82], [2.47, 3.27, 10.18], [0.83, 9.08, 6.13], [3.6, 4.81, 3.36], [4.85, 1.03, 6.16], [2.89, 8.87, 10.24], [7.81, 10.74, 1.49], [4.77, 5.48, 7.73], [0.17, 3.19, 7.1]], "Y": [[0.45, 6.3, 4.89], [9.42, 1.15, 9.92], [8.25, 1.59, 6.86], [2.87, 3.89, 6.27], [3.57, 6.01, 11.22], [1.33, 6.25, 8.47], [8.66, 4.3, 8.84], [6.64, 8.29, 6.34], [2.25, 0.62, 7.97], [5.64, 2.36, 9.34], [4.84, 10.94, 0.66]]}}, "density": {"method": "The volume that VASP's r²SCAN+rVV10 gave after the learned potential's quench.", "known_error": "It was 4% from the measured density (root mean square) in 45 oxide glasses and dense films.", "g_per_cm3": 3.26}, "thermal_conductivity": {"method": "Calculated by the harmonic theory of Allen and Feldman, in r²SCAN+rVV10 without spin, by our plane-wave PAW DFT code. That relaxed the cell's atoms again at its volume, to 0.003 eV/Å, and found its force constants by perturbation theory, at 500 eV and Γ. They were interpolated to 4×4×4 wavevectors, with the long-ranged forces of the Born charges. A mode's diffusivity sums its couplings to the others by the heat flux, and we gave that sum's delta function a Gaussian's standard deviation of 1.3 meV, which is four spacings of the lower half of the modes. The modes have Bose–Einstein statistics, and the structure is frozen at every temperature. Anharmonicity, the long free paths of sound waves, any electrons' heat and a film's interfaces are left out.", "known_error": "It usually reads low, and it failed its check on films. For about 55 bulk oxide glasses at room temperature, it gave a median 0.8 of the measured value, and 0.65 to 1.1 for eight in ten. About a quarter of those were measured as diffusivities, which we multiplied by our own heat capacities. For 19 oxide and nitride films the median was 0.8 too, but that range was 0.5 to 1.6, and it predicted the changes between one laboratory's films no better than assuming none. In–Zn and In–Ga–Zn oxides read 0.45 to 0.75, and no oxide of Hf or Zr could be checked. Other temperatures are nearly unchecked, and the cold values can be much lower still, as Si₃N₄'s was at 100 K.", "at_300_k_w_per_m_k": 0.666, "along_x_y_and_z_at_300_k_w_per_m_k": [0.669, 0.609, 0.721], "by_temperature_w_per_m_k": {"100 K": 0.385, "150 K": 0.499, "200 K": 0.574, "250 K": 0.627, "300 K": 0.666, "400 K": 0.721, "500 K": 0.756, "600 K": 0.779}}, "dielectric_response": {"method": "Perturbation theory in r²SCAN+rVV10 by our DFT code, on a shifted 2×2×2 mesh, with the ions' part from the harmonic modes at Γ. One soft mode can dominate that part in a cell.", "known_error": "These weren't themselves checked against measurements. In 356 oxide cells both constants were a median 2% above those of a method in VASP, whose static constant erred by about 25% against measured oxides. That one was 1.6 to 1.8 times too high for five of nine films with much La or Zr, and only 0.4 to 0.6 of the four highest measured constants, those of Nb₂O₅, SrTa₂O₆, LaLuO₃ and a bismuth borate.", "electronic_dielectric_constant": 2.71, "static_dielectric_constant": 8.03, "mean_born_charges_e": {"Ca": 2.42, "K": 1.21, "O": -1.84, "Si": 3.12, "Y": 3.54}}, "run_times": ["r²SCAN+rVV10 relaxation, perturbation theory with a field and Allen–Feldman sums in our DFT code (99 atoms): 511 s on 16 vCPUs (AMD EPYC)."]}